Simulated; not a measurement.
{"formula": "Y2CoNi", "space_group": "Amm2", "property": "plasma frequency and Fermi velocity", "method": {"name": "r²SCAN", "program": "The DFT code and BoltzTraP2 26.3.1", "known_error": "In our tests on 28 metals, its plasma frequencies missed the measured ones by 13% in the median and were mostly too high, most of all in the magnets Fe and FeSn, at 1.7 and 2.6 times the measured."}, "notes": ["BoltzTraP2 interpolated the bands from 306 irreducible k-points. The sums over the Fermi surface are at 300 K, without spin–orbit coupling. The plasma frequency is Drude's, unscreened. All electrons are taken to have one mean free path λ, which isn't calculated. Correlations that make electrons heavier are left out.", "These are the figures of the magnetic order that is given, and can change much with that order.", "The remaining notes are on the crystal's structure and ground state.", "r²SCAN puts the magnetic metals Cr, Fe and Co too low in energy beside many of their compounds, so one that has been made can seem unstable, most of all where that element is among its competing phases.", "r²SCAN can give a metal moments that are too large, or that the real one lacks, and can choose the wrong order."], "structure": {"cell": {"a": 3.879, "b": 3.838, "c": 11.124}, "sites": [["Y", "2a", 0, 0, 0], ["Y", "2b", 0.5, 0, 0.2811], ["Co", "2a", 0, 0, 0.6992], ["Ni", "2b", 0.5, 0, 0.573]], "relaxed_in": "r²SCAN", "starting_structure": "a calculated one from the Alexandria database"}, "values": {"plasma_frequency_eV": 2.17, "rms_fermi_velocity_1e5_m_per_s": 2.48, "resistivity_times_mean_free_path_1e-16_ohm_m2": 31.0, "lowest_plasma_frequency_eV": 0.63, "highest_plasma_frequency_eV": 2.7, "resistivity_times_mean_free_path_along_best_axis_1e-16_ohm_m2": 21.8, "resistivity_times_mean_free_path_along_worst_axis_1e-16_ohm_m2": 184}, "ground_state": {"method": "r²SCAN", "program": "dft", "energy_above_hull_meV_per_atom": 47, "magnetic_order": "antiferromagnetic"}, "notes_on_the_results": {"notes": ["The plasma frequency is 2.70 eV along a, 2.54 along b and 0.63 along c, with a root mean square of 2.17. On their own k-mesh, these sums have 0.61 states per eV and atom at the Fermi level.", "The resistivity times λ is 21.8 × 10⁻¹⁶ Ω m² along b, 22.0 along a and 184 along c, with a harmonic mean of 31.0."]}, "run_times": {"this_property": ["r²SCAN single point with band energies, 5 runs (16 atoms, 720 k-points, spin-polarised): from 2.1 min (bands at 63 k-points) to 4.3 min (bands at 320 k-points) on 16 vCPUs (AMD EPYC), summing to 17 min.", "BoltzTraP2, band interpolation and Boltzmann transport, 3 runs (16 atoms, 28 bands): from 5 s (63 irreducible k-points) to 5 s (306 irreducible k-points) on 4 vCPUs (AMD EPYC), summing to 15 s.", "Together these used 4.5 vCPU-hours."]}}